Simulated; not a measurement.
{"formula": "Ac3Al2RhO9", "space_group": "P-3m1", "property": "spin–orbit splittings at the band edges", "method": {"name": "r²SCAN with spin–orbit coupling", "program": "dft", "known_error": "In our tests on 11 semiconductors with no atom heavier than tellurium, r²SCAN's split-off energies were typically 5% under the measured ones (in Carrier and Wei, arXiv:cond-mat/0403409), while its gaps are usually too narrow, and its spin splittings have had only one test against measurement (Sakano et al., arXiv:1205.3005)."}, "notes": ["The bands, and so the gap, were made self-consistent with spin–orbit coupling, with no atom moved.", "The crystal has an inversion, which with time reversal keeps every level twofold, so no band's spins are split.", "The remaining notes are on the crystal's structure and ground state.", "In our tests on compounds of Rh, Ir, Pd, Pt or Au with oxygen or a halogen, the gap in r²SCAN was typically 30 to 50% narrower than HSE06's, which may itself be too wide."], "values": {"r²SCAN_gap_without_the_coupling_eV": 2.17, "r²SCAN_gap_with_the_coupling_eV": 2.15, "valence_top_at": "L", "conduction_bottom_at": "L", "valence_spin_splitting_meV": 0, "valence_spin_splitting_coefficient_α_eV_Å": 0, "conduction_spin_splitting_meV": 0, "conduction_spin_splitting_coefficient_α_eV_Å": 0}, "structure": {"cell": {"a": 5.517, "c": 6.782}, "sites": [["Al", "2d", "1/3", "2/3", 0.3425], ["Rh", "1a", 0, 0, 0], ["Ac", "1b", 0, 0, 0.5], ["Ac", "2d", "1/3", "2/3", 0.8371], ["O", "3f", 0.5, 0, 0.5], ["O", "6i", 0.1723, 0.8277, 0.1756]], "relaxed_in": "r²SCAN", "starting_structure": "a calculated one from the Alexandria database"}, "ground_state": {"method": "r²SCAN", "program": "dft", "energy_above_hull_meV_per_atom": 3, "magnetic_order": "none"}, "notes_on_the_results": {"notes": ["Without the coupling, neither edge is a threefold level that lies clear of the other bands, so no split-off energy is given."]}, "run_times": {"this_property": ["r²SCAN+SOC single point with band energies (15 atoms, 4×4×4 k-mesh, with a search for the band edges over many further k-points): 3.1 min on 16 vCPUs (Intel Xeon)."]}}